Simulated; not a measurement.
{"formula": "Nb6FeIn", "space_group": "Pm-3", "property": "altermagnetism and spin splitting", "method": {"name": "r²SCAN", "program": "dft", "known_error": "Its classing of a given order agreed with a second analysis for all 137 antiferromagnets in our tests, so it is as sure as the calculated order and structure."}, "notes": ["In the calculated order, spins are opposed in all of the Fe–Fe pairs at 5.21 Å and in none at 7.37 Å. The real crystal's pattern can be another.", "The remaining notes are on the crystal's structure and ground state.", "r²SCAN puts the magnetic metals Cr, Fe and Co too low in energy beside many of their compounds, so one that has been made can seem unstable, most of all where that element is among its competing phases.", "r²SCAN can give a metal moments that are too large, or that the real one lacks, and can choose the wrong order."], "values": {"is_altermagnet": false, "largest_spin_moment_within_a_sphere_μB": 2.68}, "structure": {"cell": {"a": 5.209}, "sites": [["Nb", "6f", 0.2392, 0, 0.5], ["Fe", "1a", 0, 0, 0], ["In", "1b", 0.5, 0.5, 0.5]], "relaxed_in": "r²SCAN", "starting_structure": "a calculated one from the Alexandria database"}, "ground_state": {"method": "r²SCAN", "program": "dft", "energy_above_hull_meV_per_atom": 46, "magnetic_order": "antiferromagnetic"}, "notes_on_the_results": {"notes": ["It isn't an altermagnet, since a translation takes one spin's atoms to the other's, which makes the two spins' bands the same at every k-point. None of the orders that were searched is one."]}}